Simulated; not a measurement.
{"formula": "BaAgSn", "space_group": "P6_3/mmc", "property": "optical response and colour of a metal", "method": {"name": "r²SCAN", "program": "dft", "known_error": "In our tests on 21 metals, its reflectance near 633 nm missed the measured one by 4 percentage points in the median, but by 19 to 28 in copper, TiN and AuAl₂, and in an earlier test by 38 in VN."}, "notes": ["The spectrum is that of independent particles, without local fields or spin–orbit coupling. The free electrons' damping isn't calculated, but taken as 0.1 eV. The transitions between bands are smeared by 0.1 eV, and their lifetimes, which would smooth peaks and dips, are left out.", "A reflectance is a flat surface's at normal incidence, and the colour is that of its mirror reflection in daylight. They and ε are means over polarisations. The film is free-standing and has that mean ε, and the sunlight is AM1.5G. The sphere is far smaller than the wavelength, and a value for a range is a mean over photon energy. The dip is the lowest clear local minimum from 390 to 750 nm, and its place is only rough.", "r²SCAN puts the filled d bands of Ag too high, so any transitions from them begin too low, in a true metal by some tenths of an eV. These are the figures of the magnetic order that is given, and can change much with that order. The plasma energy and colour can be far off if the moments are false.", "The lowest plasmon is taken as the first energy at which ε₁ rises through zero with an ε₂ under 2, or under 5 if that zero is sharp. The strongest peak of energy loss can lie far higher."], "caution": "The crystal's structure or ground state is in some doubt; see the notes after the results.", "values": {"unscreened_plasma_energy_of_free_electrons_eV": 3.66, "least_unscreened_plasma_energy_over_polarisations_eV": 1.8, "polarisation_of_plasmon_and_onset": "across c", "lowest_plasmon_eV": 2.71, "interband_onset_eV": null, "width_of_clear_window_above_plasmon_eV": 0.0, "reflectance_percent": {"450 nm": 15, "550 nm": 58, "633 nm": 64, "650 nm": 64}, "permittivity_at_633_nm": {"ε1": -6.1, "ε2": 9.3}, "dip_in_reflectance": {"wavelength_nm": 440, "reflectance_percent": 13}, "interband_ε2": {"0.5 eV": 18, "0.75 eV": 14, "1 eV": 16, "1.25 eV": 19, "1.5 eV": 18, "2 eV": 8.4, "3 eV": 3.9, "5 eV": 5.2}, "plasmonic_quality_−ε1/ε2_at_633_nm": 0.66, "colour_CIELAB": {"L*": 80, "a*": -8, "b*": 42, "C*": 43}, "sunlight_absorbed_by_an_opaque_piece_percent": 47, "daylight_through_a_10_nm_film_percent": 56, "width_of_hyperbolic_range_eV": 0.0, "absorption_of_a_small_sphere_in_water_um2_per_um3": {"400 to 700 nm": 31, "700 to 1350 nm": 4.8}, "mean_interband_ε2_from_800_to_2500_nm": 17}, "structure": {"cell": {"a": 4.784, "c": 9.961}, "sites": [["Ba", "2a", 0, 0, 0], ["Ag", "2c", "1/3", "2/3", 0.25], ["Sn", "2d", "1/3", "2/3", 0.75]], "relaxed_in": "r²SCAN", "starting_structure": "a calculated one, made by putting other elements into a structure from the Materials Project or the Crystallography Open Database and relaxing it with the learned potential PET-OMat"}, "ground_state": {"method": "r²SCAN", "program": "dft", "energy_above_hull_meV_per_atom": 56, "magnetic_order": "ferromagnetic", "kind_of_order_is_decided_in_this_method": false}, "notes_on_the_results": {"notes": ["The free electrons' plasma energy is 3.66 eV (4.3 across c and 1.8 along c). The plasmon is given for light polarised across c, where the crystal conducts best. With the transitions between bands, the lowest plasmon lies at 2.71 eV, where that polarisation's ε₁ rises through zero and ε₂, with the free electrons' part, is 1.7. By axis, the lowest plasmons are: 2.71 eV across c and none under 8 eV (a zero at 0.57 eV is too damped) along c.", "Up to 8 eV, the mean ε₂ of the transitions between bands has local peaks of 19 at 1.3 eV and 8.2 at 3.6 eV. For light polarised across c, the ε₂ of the transitions between bands is already over 1 at 0.3 eV, the lowest energy that is looked at, so no onset is given. It is over 1 at the plasmon, so no clear window, in which it would stay under 1, opens there.", "At 633 nm, by axis, ε is −11 + 7.2i across c and 2.7 + 13i along c. Depending on the polarisation, it reflects 73% across c and 44% along c, a contrast of 30 points by the unrounded values.", "Between 0.5 and 5 eV, a small sphere of it in water absorbs with its most prominent peak at 2.47 eV, where its cross-section for each volume is 78 μm² per μm³ and ε is −3.0 + 2.4i for the polarisation that absorbs most. The sphere's plasmon needs ε₁ near −3.5 and a small ε₂.", "From 0.57 eV to 2.70 eV, ε₁ is negative for one polarisation and positive for another, and that is the widest of several such stretches. But to count as hyperbolic it has to be larger in size than ε₂ in both, and no such range is 0.05 eV wide. Within that stretch it comes nearest at 0.69 eV, where ε is −21 + 24i across c and 3.5 + 3.6i along c.", "The remaining notes are on the crystal's structure and ground state.", "The crystal lies 56 meV per atom above another structure of this formula, one from OQMD in space group Imm2.", "DFT often gives a metal weak moments that the real one lacks, so this one's may not be real."]}, "run_times": {"this_property": ["r²SCAN single point with independent-particle optics (6 atoms, 605 k-points, 108 bands, k·p interpolation between the k-points, spin-polarised): 2.6 min on 4 vCPUs (Intel Xeon)."]}}